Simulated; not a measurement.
{"formula": "Ag8Zn2Al", "space_group": "C2/m", "property": "plasma frequency and Fermi velocity", "method": {"name": "r²SCAN", "program": "The DFT code and BoltzTraP2 26.3.1", "known_error": "In our tests on 28 metals, its plasma frequencies missed the measured ones by 13% in the median and were mostly too high, most of all in the magnets Fe and FeSn, at 1.7 and 2.6 times the measured."}, "notes": ["BoltzTraP2 interpolated the bands from 7192 irreducible k-points. The sums over the Fermi surface are at 300 K, without spin–orbit coupling. The plasma frequency is Drude's, unscreened. All electrons are taken to have one mean free path λ, which isn't calculated. Correlations that make electrons heavier are left out."], "values": {"plasma_frequency_eV": 7.75, "rms_fermi_velocity_1e5_m_per_s": 12.2, "resistivity_times_mean_free_path_1e-16_ohm_m2": 10.3, "lowest_plasma_frequency_eV": 7.19, "highest_plasma_frequency_eV": 8.19, "resistivity_times_mean_free_path_along_best_axis_1e-16_ohm_m2": 9.35, "resistivity_times_mean_free_path_along_worst_axis_1e-16_ohm_m2": 11.9}, "structure": {"cell": {"a": 14.278, "b": 4.147, "c": 6.393, "beta": 107.05}, "sites": [["Ag", "4i", 0.0962, 0, 0.4532], ["Ag", "4i", 0.1796, 0, 0.9206], ["Ag", "4i", 0.3579, 0, 0.8031], ["Ag", "4i", 0.4543, 0, 0.2681], ["Zn", "4i", 0.2772, 0, 0.359], ["Al", "2a", 0, 0, 0]], "relaxed_in": "r²SCAN", "starting_structure": "a calculated one from the Alexandria database"}, "ground_state": {"method": "r²SCAN", "program": "dft", "energy_above_hull_meV_per_atom": 24, "magnetic_order": "none"}, "notes_on_the_results": {"notes": ["The plasma frequency is 8.19 eV at 10° from the normal to the bc plane, 7.83 along b and 7.19 at 10° from c, with a root mean square of 7.75. On their own k-mesh, these sums have 0.25 states per eV and atom at the Fermi level.", "The resistivity times λ is 9.35 × 10⁻¹⁶ Ω m² at 10° from the normal to the bc plane, 10.1 along b and 11.9 at 10° from c, with a harmonic mean of 10.3."]}, "run_times": {"this_property": ["r²SCAN single point with band energies, 21 runs (11 atoms, 240 k-points): from 11 s (bands at 121 k-points) to 32 s (bands at 643 k-points) on 16 vCPUs (AMD EPYC), summing to 7.8 min.", "BoltzTraP2, band interpolation and Boltzmann transport, 4 runs (11 atoms, 7 bands): from 12 s (348 irreducible k-points) to 41 s (2,573 irreducible k-points) on 4 vCPUs (AMD EPYC), summing to 83 s.", "BoltzTraP2, band interpolation and Boltzmann transport (11 atoms, 7 bands, 7,192 irreducible k-points): 2.4 min on 32 vCPUs (AMD EPYC).", "Together these used 3.4 vCPU-hours."]}}